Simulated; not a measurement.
{"formula": "KNiPO4", "space_group": "R-3", "property": "refractive index and optical absorption", "method": {"name": "r²SCAN+U by independent particles, moved to HSE06's gap, without excitons, local fields, phonons or spin–orbit coupling", "program": "dft", "known_error": "We have no test on magnets, and in our tests on 54 other crystals with direct gaps over 1.2 eV, it missed the refractive index measured below the gap by 3% on average."}, "notes": ["In a magnet one shift for all transitions is crude, and those within an ion's own shell, which colour many such crystals, are missing.", "The onsets share the error of HSE06's gap. In our tests on 44 magnetic insulators of 3d metals, HSE06 missed the measured gap, mostly an edge of absorption, by 0.7 eV on average, and was usually too wide.", "Coordinates of k are in the reciprocal axes of the conventional cell.", "The remaining notes are on the crystal's structure and ground state.", "In our tests on oxides of divalent Mn or Ni, the gap in r²SCAN with a U was mostly too narrow, by up to 1.8 eV.", "r²SCAN+U can choose the wrong magnetic order, or give one to a crystal that really has none."], "values": {"refractive_index_at_long_wavelengths": 1.62, "electronic_permittivity": 2.64, "refractive_index_at_589_nm": 1.64, "birefringence_at_long_wavelengths": 0.004, "birefringence_at_589_nm": 0.005, "abbe_number": 58, "onset_of_direct_absorption_at_1_per_μm_eV": 5.58, "onset_above_band_gap_eV": 0.0, "onset_of_direct_absorption_at_10_per_μm_eV": 5.74, "direct_absorption_at_589_nm_per_μm": 0, "efficiency_of_an_ideal_solar_cell_0.5_μm_thick_by_direct_absorption_percent": 0.0}, "structure": {"cell": {"a": 4.841, "c": 28.029}, "sites": [["K", "6c", 0, 0, 0.2109], ["Ni", "6c", 0, 0, 0.3349], ["P", "6c", 0, 0, 0.061], ["O", "6c", 0, 0, 0.1154], ["O", "18f", 0.0056, 0.3071, 0.9572]], "relaxed_in": "r²SCAN+U (U = 2.4 eV on Ni)", "starting_structure": "a calculated one from the Open Quantum Materials Database"}, "ground_state": {"method": "r²SCAN+U", "program": "dft", "energy_above_hull_meV_per_atom": 0, "magnetic_order": "antiferromagnetic"}, "notes_on_the_results": {"notes": ["Every transition is moved up by 1.27 eV, which makes the least direct gap 5.58 eV, as in HSE06. That is also its band gap.", "The transition across r²SCAN+U's least direct gap, at a point near k = (0.33, 0.33, 0), is weak: its Kane energy 2|p|²/m is 0.20 eV, as a mean over polarisations (0.30 across c and 0.00 along c). No transition at that point up to 3.0 eV higher has a mean Kane energy of 1 eV.", "Some polarisation reaches 1 per μm at 5.58 eV, and at 5.69 eV all of them do, a spread of 0.11 eV. By axis, it is first reached at 5.58 eV across c and 5.69 eV along c.", "Up to 13 eV, the mean ε₂, smoothed by 0.1 eV, has 5 peaks, of which the lowest in energy and the most prominent are 1.2 at 6.2 eV, 1.1 at 7.2 eV, 0.77 at 8.2 eV and 2.6 at 11.8 eV."]}, "run_times": {"this_property": ["HSE06 single point with band energies (14 atoms, 32 k-points, bands at 2 k-points, spin-polarised): 97 s on 16 vCPUs (Intel Xeon).", "r²SCAN+U single point with independent-particle optics (14 atoms, 256 k-points, 108 bands, k·p interpolation between the k-points, spin-polarised): 99 s on 16 vCPUs (Intel Xeon).", "r²SCAN+U single point with independent-particle optics (14 atoms, 256 k-points, 1 k-point for the optics, 35 empty bands, spin-polarised): 42 s on 16 vCPUs (Intel Xeon).", "Together these used 63 vCPU-minutes."]}}